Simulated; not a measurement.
{"formula": "CsEuTe3O8", "space_group": "P-1", "property": "Bader charges", "method": {"name": "r²SCAN, with Bader's analysis of the density", "program": "our DFT code", "known_error": "In our tests on over 100 crystals, our DFT code's and VASP's mean charges of an element differed by 0.01 e in the median, and by about 0.3 e at most, in perchlorates, where our DFT code's match a calculation with all the electrons."}, "notes": ["A Bader charge is not an oxidation state: in a salt it's usually smaller, and in an alloy it also counts how the atoms share the space.", "Our own script averages the atoms' charges, and gives any maximum of the density on a bond between two like atoms of a non-metal or metalloid to those atoms.", "The values leave out spin–orbit coupling.", "The remaining notes are on the crystal's structure and ground state.", "r²SCAN puts Eu's filled 4f levels too high, which narrows the gap of a compound of divalent Eu or closes it, and its volume can be 5% too small. It also binds trivalent Eu too weakly, by about 0.6 eV for each Eu atom beyond its usual error, in our test against measurement.", "Beside the open 4f shell of trivalent Ce, Eu or Yb, the gap in r²SCAN usually opens at the 4f levels, and was 4 to 8 times too narrow in our tests on five oxides.", "r²SCAN can choose the wrong magnetic order, or give one to a crystal that really has none."], "caution": "The crystal's structure or ground state is in some doubt; see the notes after the results.", "structure": {"cell": {"a": 7.397, "b": 7.431, "c": 10.662, "alpha": 69.71, "beta": 70.32, "gamma": 61.19}, "sites": [["Cs", "2i", 0.1431, 0.1407, 0.5722], ["Eu", "1a", 0, 0, 0], ["Eu", "1h", 0.5, 0.5, 0.5], ["Te", "2i", 0.0836, 0.5449, 0.8233], ["Te", "2i", 0.4259, 0.9622, 0.1813], ["Te", "2i", 0.4443, 0.4301, 0.1789], ["O", "2i", 0.0502, 0.2981, 0.8539], ["O", "2i", 0.1643, 0.6007, 0.6342], ["O", "2i", 0.1921, 0.9608, 0.1506], ["O", "2i", 0.273, 0.2518, 0.2156], ["O", "2i", 0.301, 0.8043, 0.8541], ["O", "2i", 0.3782, 0.3942, 0.8511], ["O", "2i", 0.4012, 0.8406, 0.3665], ["O", "2i", 0.4018, 0.39, 0.3662]], "relaxed_in": "r²SCAN", "starting_structure": "a guess, made by putting other elements into another crystal's structure, and relaxing or resizing it with learned potentials"}, "values": {"mean_charges_e": {"Cs": 0.9, "Eu": 2.19, "Te": 2.35, "O": -1.26}, "mean_basin_volumes_Å3": {"Cs": 37.0, "Eu": 15.6, "Te": 17.6, "O": 16.3}}, "ground_state": {"method": "r²SCAN", "program": "our DFT code", "energy_above_hull_meV_per_atom": 0, "magnetic_order": "ferromagnetic", "kind_of_order_is_decided_in_this_method": false}, "notes_on_the_results": {"notes": ["The remaining notes are on the crystal's structure and ground state.", "The crystal's relaxation began in space group R-3 with 26 atoms in the primitive cell, and didn't keep that symmetry.", "Its Eu has a moment of about 6 μB, which marks it as trivalent, or nearly so. The real trivalent ion has no moment in its ground state, since its orbital moment, which is left out here, cancels its spin. r²SCAN also puts its one empty majority-spin 4f level at or just above the Fermi level, which closes any real gap or makes it far too narrow.", "The magnetic order is undecided, since the lowest states are too close to rank with confidence."]}, "run_times": {"this_property": ["Our DFT code, r²SCAN single point with Bader charges (26 atoms, 100 k-points, spin-polarised): 7.6 min on 32 vCPUs (Intel Xeon)."]}}